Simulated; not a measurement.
{"material": "amorphous SiO₂/largely crystalline HfO₂ with an oxide layer of 50% Gd and 50% Sm", "family": "dipole layers between amorphous silica and largely crystalline hafnia", "design": {"dopant": "Sm", "codopant": "Gd", "share": 50}, "added_cations_1e14_per_cm2": {"Gd": 3.63, "Sm": 3.63}, "method": "Learned potentials made this structure. NEP89 quenched the two films, and PET-MAD relaxed them, and then, with every mass set to 25 u, melted the middle of the stack at 5000 K, held it at 3200 K for 4.5 ps, cooled it to 1400 K in 9 ps and then to 100 K, and relaxed it. r²SCAN in VASP at 420 eV (PAW, Γ point, dipole correction) then relaxed it for up to 12 steps, towards 0.12 eV/Å. Atoms tagged 0 stayed where the potentials put them, and those tagged 2 moved as one body. A threshold shift is the vacuum step of a blank, which is the same stack with a layer of HfO₂, less this stack's. The learned potential is poor for open 4f shells, so it melted Y in place of Gd, and only the DFT relaxation tells the two apart. There Gd is trivalent, with its 4f electrons held in the core, so their levels are left out of the gap. The learned potential is poor for open 4f shells, so it melted Y in place of Sm, and only the DFT relaxation tells the two apart. There Sm is trivalent, with its 4f electrons held in the core, so their levels are left out of the gap. Our DFT code has no PAW file of Eu, Gd or Yb with 4f in the core, so VASP calculated these cells. The undoped ones are our DFT code's.", "check_against_measurements": "This method missed its check: for six elements, differences between mean shifts were 0.32 V off, where 0.25 was allowed and predicting no change gives 0.44. That supports a large change's direction, and not its size. The other quantities are unchecked. Measured with Gd alone, in other stacks: about −0.35 V from a cap of unknown dose, though +0.11 V without the gate's silicon overlayer (Caraveo-Frescas et al., Applied Physics Letters, 2012). No measured shift was compared for Sm.", "limits": "There is no silicon channel, gate metal or fixed charge, and the layer was put at the interface by hand. The potentials have no explicit long-range electrostatics. PET-MAD's energies favour large dipoles more than r²SCAN's do, so it probably exaggerates differences between layers. The slab's free faces can set its gap. The melt's height is fixed by an assumed volume for each oxide, which the added thickness mostly repeats.", "note": "This is one small glass. Its step scatters from glass to glass by 0.6 to 1.2 V, depending on the layer, so only the mean of many is a prediction. A state's shares are of its weight inside VASP's PAW spheres, and another division would give other shares.", "caution": "Some of these results are doubtful; see the notes after them.", "zero_of_the_shifts": "The blank only adds HfO₂ to HfO₂, which should shift nothing, yet its vacuum step lies 0.26 ± 0.05 V from that of the stack with no layer, for an unknown cause. So the zero of these shifts is unsure by about that much, and those from the blank were mostly more negative than the measured ones.", "threshold_shift_of_all_cells_V": {"mean": -0.564, "standard_error": 0.083, "cells": 127, "mean_from_the_stack_with_no_layer": -0.296}, "r2SCAN": {"vacuum_step_hafnia_less_silica_eV": -1.514, "slab_gap_eV": 3.876, "highest_filled_state_shares": {"O": 0.91, "Si": 0.0, "Hf": 0.09, "Sm": 0.0, "Gd": 0.0}, "lowest_empty_state_shares": {"O": 0.14, "Si": 0.0, "Hf": 0.86, "Sm": 0.0, "Gd": 0.0}, "threshold_shift_V": -0.125, "largest_force_left_eV_per_angstrom": 0.307, "dopants": {"Gd": {"effective_coordination_number": 5.18, "oxygen_bond_angstrom": 2.266, "share_of_its_oxygens_on_Si": 0.5, "share_of_its_oxygens_on_Hf": 0.6}, "Sm": {"effective_coordination_number": 5.88, "oxygen_bond_angstrom": 2.369, "share_of_its_oxygens_on_Si": 0.42, "share_of_its_oxygens_on_Hf": 0.84}}, "Si_O_Si_bridges": 39, "oxygens_on_one_Si": 18, "O_O_bonds": 0}, "HSE06_on_that_structure": {"slab_gap_eV": 4.95}, "structure_from_the_learned_potentials": {"cell_angstrom": [10.5, 10.5, 29.0], "elements": "O O Si O Si O Si O O O O Si O Si O O Si O O O O O O Si O O O O Si O O O Si Si Si O O Si O O Si O Si O O Si Si O O Si O Si Si O Si Si O O O O O O O O O O O Si O O Si Si O O Hf Hf O O O Hf Hf O O O O Hf Hf O Hf O Hf Hf O O O O O O O Hf Hf O O O O O O O O O Hf Hf O O O Hf Hf O O Hf O Hf O O O O Hf O Hf Hf O Hf Hf O O O O O Hf O Hf O O O Sm Sm O O Gd O Gd Sm O O O O O Gd O O O Sm Gd O", "tags": "00001100111011010101000000110000100001011011001110101111010001100100101011122122111212212221211121221111211112211212122221222111222112221212122111111111111111111111", "positions_angstrom": [[2.664, 7.051, 7.537], [5.564, 3.476, 8.009], [6.219, 0.589, 7.038], [2.446, 10.055, 8.948], [5.268, 6.934, 13.882], [4.193, 1.088, 11.39], [6.163, 3.412, 6.508], [1.375, 8.033, 5.504], [7.332, 10.281, 10.522], [6.306, 7.143, 10.01], [10.399, 8.417, 12.913], [8.824, 4.387, 7.326], [5.064, 6.666, 12.277], [4.389, 2.646, 11.804], [7.292, 1.156, 8.151], [0.356, 6.234, 11.429], [5.41, 6.345, 6.015], [3.792, 7.046, 9.924], [6.736, 7.254, 5.705], [9.814, 0.04, 9.419], [0.376, 8.959, 7.756], [8.032, 5.595, 8.006], [9.531, 3.603, 8.566], [0.558, 3.048, 8.588], [3.46, 4.846, 8.587], [6.916, 9.828, 6.304], [5.054, 5.446, 14.548], [5.576, 2.722, 12.888], [0.179, 8.973, 6.157], [4.008, 6.889, 5.32], [3.392, 2.081, 8.609], [5.607, 4.732, 5.691], [9.246, 5.828, 11.554], [7.649, 8.38, 6.496], [3.836, 6.4, 8.464], [9.908, 4.815, 6.186], [5.872, 1.86, 6.042], [9.339, 2.578, 12.044], [5.21, 6.528, 7.613], [0.846, 8.656, 10.399], [0.211, 7.093, 16.802], [7.77, 8.082, 8.106], [4.987, 7.525, 10.92], [8.704, 6.455, 10.199], [9.162, 8.438, 5.858], [3.307, 0.58, 7.986], [7.604, 6.797, 9.068], [8.477, 2.141, 13.332], [8.568, 6.37, 12.856], [0.934, 4.253, 6.08], [3.984, 7.648, 14.646], [4.21, 3.451, 8.872], [8.265, 0.666, 9.574], [3.136, 3.323, 12.652], [0.747, 9.674, 9.146], [4.05, 10.239, 12.332], [0.987, 2.714, 5.458], [4.587, 3.5, 10.454], [1.383, 4.032, 7.609], [1.86, 5.415, 5.447], [4.829, 0.07, 7.734], [1.22, 3.123, 10.014], [8.606, 1.921, 10.722], [2.594, 0.757, 6.531], [7.766, 3.491, 6.526], [7.342, 1.954, 18.876], [0.278, 0.039, 5.651], [2.464, 6.873, 5.917], [4.616, 9.053, 11.353], [0.528, 1.597, 7.84], [0.892, 7.808, 11.778], [1.073, 1.298, 6.31], [8.247, 10.004, 13.917], [9.706, 7.502, 15.583], [9.261, 5.323, 19.313], [2.579, 8.651, 23.259], [1.109, 8.654, 21.865], [0.414, 2.634, 15.266], [9.079, 8.662, 21.658], [2.581, 1.649, 23.258], [6.484, 0.074, 18.406], [3.062, 4.479, 15.906], [5.126, 6.837, 20.084], [1.433, 10.402, 23.679], [4.719, 5.172, 17.944], [2.58, 5.147, 23.256], [10.497, 3.4, 22.143], [1.925, 4.482, 18.995], [7.834, 5.153, 23.243], [3.878, 6.9, 23.629], [5.243, 6.902, 22.153], [1.465, 1.454, 14.086], [3.877, 10.4, 23.634], [5.061, 0.01, 20.094], [10.385, 6.852, 20.098], [2.649, 10.109, 19.253], [9.08, 1.652, 21.661], [4.823, 1.302, 17.906], [1.112, 5.15, 21.86], [5.241, 10.401, 22.156], [3.528, 5.252, 19.565], [5.545, 8.756, 18.334], [3.09, 7.104, 18.544], [2.92, 9.795, 16.152], [3.826, 8.655, 21.673], [2.265, 7.513, 12.507], [0.42, 2.278, 12.425], [7.416, 4.918, 18.587], [4.605, 3.351, 19.871], [6.355, 8.653, 21.86], [5.244, 3.4, 22.152], [4.445, 3.529, 14.587], [9.884, 3.428, 19.774], [6.357, 1.65, 21.866], [5.706, 6.951, 16.559], [10.498, 6.902, 22.142], [3.945, 8.641, 19.532], [9.13, 6.905, 23.611], [6.687, 10.399, 23.678], [7.832, 8.653, 23.244], [9.083, 5.154, 21.658], [8.623, 8.035, 14.003], [1.433, 3.402, 23.68], [9.128, 10.404, 23.621], [3.829, 1.648, 21.672], [10.497, 10.439, 20.005], [9.527, 8.639, 19.538], [5.164, 10.406, 13.516], [7.835, 1.65, 23.249], [10.495, 10.404, 22.146], [3.877, 3.397, 23.628], [3.576, 1.478, 19.475], [9.206, 1.503, 19.4], [6.357, 5.153, 21.858], [6.688, 3.405, 23.674], [1.436, 6.899, 23.674], [10.288, 5.658, 17.519], [9.128, 3.403, 23.614], [6.308, 6.724, 18.356], [3.829, 5.148, 21.672], [3.789, 6.353, 16.353], [1.111, 1.653, 21.864], [6.689, 6.903, 23.672], [2.155, 1.913, 18.111], [8.956, 1.005, 15.438], [1.917, 8.596, 14.438], [8.168, 7.305, 18.87], [9.849, 1.211, 17.53], [5.951, 3.327, 17.928], [6.974, 0.211, 16.486], [4.736, 0.384, 15.705], [1.325, 10.447, 17.479], [9.473, 4.198, 11.681], [6.654, 7.699, 14.103], [8.112, 10.075, 19.386], [1.703, 6.979, 16.126], [0.158, 8.42, 17.806], [7.016, 0.648, 12.486], [3.241, 1.867, 14.902], [2.57, 10.292, 13.008], [5.711, 2.751, 15.802], [1.328, 3.651, 17.078], [1.409, 4.229, 11.696], [0.497, 10.486, 15.037]]}, "structure_after_r2SCAN": {"cell_angstrom": [10.5, 10.5, 29.0], "elements": "O O Si O Si O Si O O O O Si O Si O O Si O O O O O O Si O O O O Si O O O Si Si Si O O Si O O Si O Si O O Si Si O O Si O Si Si O Si Si O O O O O O O O O O O Si O O Si Si O O Hf Hf O O O Hf Hf O O O O Hf Hf O Hf O Hf Hf O O O O O O O Hf Hf O O O O O O O O O Hf Hf O O O Hf Hf O O Hf O Hf O O O O Hf O Hf Hf O Hf Hf O O O O O Hf O Hf O O O Sm Sm O O Gd O Gd Sm O O O O O Gd O O O Sm Gd O", "tags": "00001100111011010101000000110000100001011011001110101111010001100100101011122122111212212221211121221111211112211212122221222111222112221212122111111111111111111111", "positions_angstrom": [[2.664, 7.051, 7.537], [5.564, 3.476, 8.009], [6.219, 0.589, 7.038], [2.446, 10.055, 8.948], [5.577, 6.728, 13.828], [4.412, 1.015, 11.256], [6.163, 3.412, 6.508], [1.375, 8.033, 5.504], [7.412, 10.219, 10.459], [6.389, 7.042, 9.997], [10.619, 8.284, 12.917], [8.824, 4.387, 7.326], [5.218, 6.563, 12.237], [4.516, 2.547, 11.771], [7.292, 1.156, 8.151], [0.518, 6.174, 11.358], [5.41, 6.345, 6.015], [3.858, 7.014, 9.929], [6.736, 7.254, 5.705], [9.862, 0.029, 9.404], [0.376, 8.959, 7.756], [8.032, 5.595, 8.006], [9.531, 3.603, 8.566], [0.558, 3.048, 8.588], [3.46, 4.846, 8.587], [6.916, 9.828, 6.304], [5.595, 5.194, 14.373], [5.76, 2.643, 12.777], [0.179, 8.973, 6.157], [4.008, 6.889, 5.32], [3.392, 2.081, 8.609], [5.607, 4.732, 5.691], [9.407, 5.776, 11.489], [7.649, 8.38, 6.496], [3.836, 6.4, 8.464], [9.908, 4.815, 6.186], [5.872, 1.86, 6.042], [9.522, 2.535, 11.981], [5.21, 6.528, 7.613], [0.88, 8.626, 10.38], [0.499, 6.897, 16.711], [7.77, 8.082, 8.106], [5.09, 7.435, 10.903], [8.837, 6.459, 10.164], [9.162, 8.438, 5.858], [3.307, 0.58, 7.986], [7.69, 6.79, 9.071], [8.674, 2.126, 13.289], [8.768, 6.305, 12.818], [0.934, 4.253, 6.08], [4.254, 7.322, 14.623], [4.21, 3.451, 8.872], [8.316, 0.646, 9.529], [3.25, 3.044, 12.736], [0.775, 9.656, 9.144], [4.261, 10.183, 12.215], [0.987, 2.714, 5.458], [4.498, 3.522, 10.483], [1.383, 4.032, 7.609], [1.86, 5.415, 5.447], [4.829, 0.07, 7.734], [1.259, 3.106, 9.991], [8.698, 1.874, 10.701], [2.594, 0.757, 6.531], [7.766, 3.491, 6.526], [7.854, 1.76, 18.889], [0.278, 0.039, 5.651], [2.464, 6.873, 5.917], [4.797, 8.981, 11.278], [0.528, 1.597, 7.84], [1.06, 7.732, 11.711], [1.073, 1.298, 6.31], [8.543, 9.911, 13.828], [9.914, 7.34, 15.568], [9.725, 5.138, 19.291], [3.129, 8.434, 23.167], [1.659, 8.437, 21.774], [0.762, 2.649, 15.065], [9.63, 8.445, 21.566], [3.131, 1.432, 23.166], [7.02, -0.104, 18.342], [3.501, 4.378, 15.884], [5.625, 6.608, 19.99], [1.984, 10.185, 23.588], [5.273, 4.959, 17.851], [3.13, 4.93, 23.164], [11.047, 3.183, 22.051], [2.47, 4.518, 18.869], [8.384, 4.935, 23.151], [4.428, 6.682, 23.537], [5.793, 6.684, 22.061], [1.855, 1.452, 13.976], [4.427, 10.183, 23.542], [5.631, -0.221, 20.024], [10.912, 6.647, 20.023], [3.235, 9.894, 19.207], [9.63, 1.434, 21.569], [5.327, 1.088, 17.86], [1.662, 4.932, 21.768], [5.791, 10.184, 22.064], [4.146, 5.006, 19.488], [6.192, 8.542, 18.309], [3.742, 6.994, 18.315], [3.401, 9.548, 16.128], [4.376, 8.438, 21.581], [2.482, 7.448, 12.353], [0.592, 2.196, 12.347], [7.937, 4.712, 18.458], [5.126, 3.144, 19.794], [6.906, 8.435, 21.768], [5.794, 3.183, 22.061], [4.8, 3.4, 14.575], [10.441, 3.25, 19.721], [6.908, 1.432, 21.774], [6.1, 6.793, 16.468], [11.049, 6.684, 22.05], [4.556, 8.454, 19.445], [9.681, 6.687, 23.519], [7.238, 10.182, 23.586], [8.383, 8.435, 23.153], [9.634, 4.936, 21.566], [8.85, 7.943, 13.983], [1.983, 3.184, 23.588], [9.679, 10.187, 23.529], [4.38, 1.431, 21.58], [11.028, 10.23, 19.907], [10.006, 8.414, 19.477], [5.359, 10.331, 13.419], [8.385, 1.433, 23.157], [11.045, 10.187, 22.054], [4.428, 3.18, 23.537], [4.12, 1.25, 19.438], [9.728, 1.33, 19.344], [6.908, 4.935, 21.767], [7.238, 3.188, 23.582], [1.986, 6.681, 23.582], [10.621, 5.474, 17.462], [9.678, 3.186, 23.522], [6.802, 6.494, 18.221], [4.38, 4.93, 21.581], [4.142, 6.246, 16.402], [1.662, 1.435, 21.772], [7.24, 6.686, 23.581], [2.663, 1.779, 18.202], [9.352, 0.999, 15.316], [2.203, 8.463, 14.381], [8.625, 7.063, 18.938], [10.414, 1.306, 17.479], [6.492, 3.1, 17.782], [7.438, 0.1, 16.438], [5.152, 0.235, 15.646], [1.782, 10.281, 17.468], [9.633, 4.15, 11.617], [6.874, 7.658, 14.003], [8.698, 9.896, 19.203], [1.976, 6.766, 16.039], [0.529, 8.22, 17.721], [7.239, 0.582, 12.438], [3.544, 1.745, 14.998], [2.793, 10.268, 12.893], [6.128, 2.539, 15.657], [1.663, 3.462, 17.067], [1.615, 4.173, 11.689], [0.931, 10.47, 14.981]]}, "notes_on_the_results": {"known_limit": "Where our DFT code holds a lanthanide's 4f shell in the core, it uses pslibrary's PAW files with an added f projector. That projector was set by agreement with VASP, so a repeat in VASP isn't wholly independent. "}, "run_times": ["melt and quench of 2 cells with the learned potential PET-MAD, 64 runs (164 atoms): 3,923 to 6,856 s each on 4 vCPUs (AMD EPYC).", "r²SCAN relaxation in VASP, 127 runs (164 atoms): 1,276 to 7,498 s each on 16 vCPUs (AMD EPYC, Intel Xeon).", "HSE06 single point in VASP, 4 runs (164 atoms): 1,474 to 2,266 s each on 16 vCPUs (AMD EPYC)."]}